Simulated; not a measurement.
{"formula": "K4H2S", "space_group": "I4_1/amd", "property": "relaxed structure and formation energy", "method": {"name": "r²SCAN+rVV10", "program": "dft"}, "notes": ["A learned potential took the relaxation's first steps, and DFT finished it. No distortion of lower symmetry was looked for, except any that an order of spins or orbitals brings, so the crystal may be unstable against one.", "The hull is built from a list of measured and predicted phases of these elements, in the same method. Most of those were relaxed by a learned potential and then loosely by DFT, which in a few left the potential's cell as it was.", "The formation energy leaves out zero-point energy, which matters with so much hydrogen.", "The formation energy is relative to bcc K, H₂ molecules and orthorhombic S₈.", "Our list of phases has no other structure of this formula, so none was compared.", "The gap in r²SCAN+rVV10 is typically 20 to 30% too narrow, by our tests."], "values": {"formation_energy_eV_per_atom": -0.682, "energy_above_hull_meV_per_atom": 39, "cohesive_energy_eV_per_atom": 2.32, "band_gap_eV": 3.64, "gap_is_direct": true, "least_direct_gap_eV": 3.64, "density_g_per_cm3": 1.65, "volume_Å3_per_atom": 27.43, "magnetic_order": "none", "dimensions_of_bonding": 3, "is_polar": false, "nearest_neighbours_Å": {"K–H": 2.81, "K–S": 3.05}, "neighbours": {"K": "3 H (1 at 2.81 and 2 at 2.89 Å), 2 S at 3.05 and 3.30 Å and 1 K at 3.30 Å [KH₃S₂ trigonal bipyramid]", "H": "6 K (2 at 2.81 and 4 at 2.89 Å)", "S": "8 K (4 at 3.05 and 4 at 3.30 Å)"}, "lowest_mixture_of_other_formulas": [{"formula": "KH", "space_group": "Fm-3m", "share_of_atoms": 0.571, "formation_energy_eV_per_atom": -0.309, "structure_is_from": "the Materials Project"}, {"formula": "K2S", "space_group": "Fm-3m", "share_of_atoms": 0.429, "formation_energy_eV_per_atom": -1.27, "structure_is_from": "the Materials Project"}], "energy_above_that_mixture_meV_per_atom": 39}, "structure": {"origin_choice": 2, "cell": {"a": 9.27, "c": 8.939}, "sites": [["K", "16h", 0, 0.0719, 0.6948], ["H", "8c", 0, 0, 0], ["S", "4b", 0, 0.25, 0.375]], "relaxed_in": "r²SCAN+rVV10", "before_relaxation": {"source": "a calculated one from the Alexandria database", "space_group": "I4_1/amd", "origin_choice": 2, "cell": {"a": 9.381, "c": 9.038}, "sites": [["K", "16h", 0, 0.0695, 0.6962], ["H", "8c", 0, 0, 0], ["S", "4b", 0, 0.25, 0.375]]}}, "notes_on_the_results": {"notes": ["The relaxed crystal is itself among the listed phases, one from Alexandria.", "No moments survive from a start with parallel spins.", "The band gap is direct, at a point near k = (0.33, 0.33, 0.01). The valence bands are as high at Γ, to within 0.01 eV. Here k is in the reciprocal axes of the conventional cell."], "on_the_method": {"known_error": "On compounds with a large volume per atom in our tests, it missed measured formation enthalpies by 0.06 eV per atom and volumes by 1.7% on average. Its competing phases and elements may have used any of our builds. Put on one zero, their energies agreed within 0.13 meV per atom in nine of ten, but about one magnetic run in fifty ended in another state."}}, "run_times": {"relaxation_and_ground_state": ["The learned potential PET-MAD, first guess at the structure, which DFT may not use (14 atoms): 12 s on 4 vCPUs (AMD EPYC).", "r²SCAN+rVV10 single point (14 atoms, 3×3×3 k-mesh, spin-polarised): 11 s on 4 vCPUs (Intel Xeon).", "r²SCAN+rVV10 relaxation (14 atoms, 3×3×3 k-mesh, 5 steps): 15 s on 4 vCPUs (Intel Xeon).", "r²SCAN+rVV10 relaxation (14 atoms, 5×5×5 k-mesh, 2 steps): 7 s on 16 vCPUs (Intel Xeon).", "r²SCAN+rVV10 single point with band energies, 2 runs (14 atoms, 3×3×3 k-mesh): 5 s (bands at 40 k-points) and 6 s (bands at 39 k-points) on 16 vCPUs (Intel Xeon).", "r²SCAN+rVV10 single point with band energies (14 atoms, 3×3×3 k-mesh, bands at 22 k-points): 16 s on 4 vCPUs (Intel Xeon).", "Together these used 8.4 vCPU-minutes."]}}